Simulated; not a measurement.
{"formula": "ThCu5Sn", "space_group": "Pnma", "property": "orbital make-up of the electronic states", "method": {"name": "r²SCAN, with Löwdin's projections of the states", "program": "our DFT code", "known_error": "In our tests on 61 crystals, our DFT code and VASP agreed within 0.05 eV on a centre and 1 point on a share nine times in ten, but another choice of orbitals often changes a share by 10 to 60% of itself, and typically moves a centre by 0.1 eV, or by 0.3 for an early metal's d and 0.7 for a metal's p."}, "notes": ["Our DFT code projects the states on free atoms' orbitals, made orthogonal by Löwdin's method, and our own script averages over energy, so counts and shares are approximate.", "A shell's centre is the mean energy of the middle 80% of its filled states, over all its element's atoms, and its marks are the means around their 10% and 90% points. Its count includes its share of the bonds, so a formally empty shell has one too.", "Energies are from the Fermi level, and states are counted down to −12 eV, or −17 for Th 6d, Sn 5s and Sn 5p. A shell may have gaps between its marks, so its centre is a mean and needn't be a level. Weight in a distant band can pull a mark far out, and the centre too.", "Densities of states are of both spins, and are converged to about 5%, except beside narrow peaks and in dips. Those at the Fermi level are averaged over about 0.1 eV, so beside a steep edge they take in its tail.", "The rest of the states lies in shells that aren't named, such as most elements' outer s, or in no orbital, as between the atoms. Most metals' empty p shells aren't projected on, so their neighbours' counts and shares take in part of that weight.", "The d shell of Th is wide enough to take in part of the neighbours' states, so its weight in the filled states and at the Fermi level can be too high.", "The f shell of Th is empty in the free atom, so its count is mixed in from other states, and its weight in the filled states and at the Fermi level depends much on the projection.", "These states are calculated without spin–orbit coupling, which would split Sn 5p, Th 5f and Th 6d."], "structure": {"cell": {"a": 8.295, "b": 5.062, "c": 10.567}, "sites": [["Th", "4c", 0.2495, 0.25, 0.0566], ["Cu", "4c", 0.0688, 0.25, 0.6073], ["Cu", "4c", 0.3216, 0.25, 0.7449], ["Cu", "4c", 0.42, 0.25, 0.5184], ["Cu", "8d", 0.0727, 0.5014, 0.8133], ["Sn", "4c", 0.1351, 0.25, 0.3587]], "relaxed_in": "r²SCAN", "starting_structure": "a calculated one from the Materials Project"}, "values": {"filled_shells": {"Th 6d": {"electrons_per_atom": 3.2, "centre_eV": -3.19, "lower_mark_eV": -6.6, "upper_mark_eV": -0.5}, "Th 5f": {"electrons_per_atom": 0.6, "centre_eV": -2.28, "lower_mark_eV": -4.7, "upper_mark_eV": -0.4}, "Cu 3d": {"electrons_per_atom": 9.7, "centre_eV": -3.38, "lower_mark_eV": -4.6, "upper_mark_eV": -2.2}, "Sn 5s": {"electrons_per_atom": 1.4, "centre_eV": -8.14, "lower_mark_eV": -9.7, "upper_mark_eV": -2.9}, "Sn 5p": {"electrons_per_atom": 3.2, "centre_eV": -3.39, "lower_mark_eV": -6.2, "upper_mark_eV": -0.8}}, "states_at_the_fermi_level_per_eV_per_atom": 0.29, "mean_states_per_eV_per_atom_in_ranges_from_the_fermi_level": {"−1.5 to 0 eV": 0.42, "−0.3 to 0 eV": 0.3, "0 to 0.3 eV": 0.28, "0 to 1.5 eV": 0.41}, "shares_at_the_fermi_level_percent": {"Th 6d": 30, "Cu 3d": 18, "Sn 5p": 13, "Th 5f": 7, "Sn 5s": 1, "the rest": 31}, "states_at_the_fermi_level_per_eV_per_atom_of_its_element": {"Th 6d": 0.63, "Th 5f": 0.15, "Cu 3d": 0.072, "Sn 5s": 0.027, "Sn 5p": 0.26}}, "ground_state": {"method": "r²SCAN", "program": "our DFT code", "energy_above_hull_meV_per_atom": 3, "magnetic_order": "none"}, "notes_on_the_results": {"notes": ["Within 1.5 eV of the Fermi level the density of states, per eV and atom and averaged over about 0.1 eV, is highest (0.71) at the upper end of that range. Within 1.5 eV of the Fermi level it is lowest (0.27) at −0.30 eV."]}, "run_times": {"this_property": ["Our DFT code, r²SCAN single point with density of states (28 atoms, 140 k-points, 728-point k-mesh for the density of states): 10 min on 16 vCPUs (Intel Xeon)."]}}